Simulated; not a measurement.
{"formula": "Si", "space_group": "Cmcm", "property": "point defect", "of": {"defect": "Al on Si's site", "site": ["Si", "8f", 0, 0.4287, 0.1573]}, "method": {"name": "DD-RSH-CAM supercell at one k-point, with the atoms held where r²SCAN left them after a search in PBEsol, and corrected for its size", "program": "VASP 6.6.1, with our DFT code for the band gap and the permittivities, and pydefect 0.10.1 for the correction", "known_error": "Four deep acceptors' levels were 0.4 to 1.2 eV deeper than measured."}, "notes": ["Only the nearest neighbours are listed, so longer bonds may be left out.", "A shallow level's depth isn't the hybrid's own, since the model takes its mass and permittivity from the study in r²SCAN."], "caution": "The crystal's structure or ground state is in some doubt; see the notes after the results.", "values": {"host_band_gap_eV": 1.0, "stable_charges": [0, -1], "transition_levels": [{"charges": "0/-1", "above_valence_band_eV": 0.03, "below_conduction_band_eV": 0.97, "kind": "shallow acceptor"}]}, "measured": ["Measured on Si (diamond, Fd-3m): defect level above the valence band 0.067 eV (single crystal, for Al, acceptor).", "Measured on Si (Fd-3m): defect level above the valence band 0.068 eV (for Al, acceptor ionization energy).", "Measured on Si (phase not stated): defect level above the valence band 0.067 eV (for Al, 4.2 K, acceptor, optical ionisation energy, about 1e16 dopants per cm3, infrared absorption).", "Measured on Si (Fd-3m): defect level above the valence band 68.5 meV (for Al, acceptor, ionisation energy).", "Measured on Si (Fd-3m): defect level above the valence band 68 meV (for Al, acceptor)."], "structure": {"cell": {"a": 3.83, "b": 10.719, "c": 12.685}, "sites": [["Si", "8f", 0, 0.0287, 0.0906], ["Si", "8f", 0, 0.2427, 0.0549], ["Si", "8f", 0, 0.4287, 0.1573]], "relaxed_in": "r²SCAN", "starting_structure": "a calculated one from the Materials Project"}, "ground_state": {"method": "r²SCAN", "program": "our DFT code", "energy_above_hull_meV_per_atom": 110, "magnetic_order": "none"}, "notes_on_the_results": {"notes": ["Charges from +1 to −1 were calculated, in a supercell of 60 atoms whose images lie 10.7 Å apart. There, at one mean-value k-point, away from Γ, VASP relaxed eight defect structures with PBEsol, and then, with r²SCAN, the best at each charge that the defect held. A relaxation stops, often at its first step in the second functional, once it is predicted to gain under 4 meV more in the first or 8 meV in the second, and that gain is counted. One that runs out of steps may have up to 50 meV left. The size correction (after Kumagai and Oba) uses a static permittivity of 10.4 to 12.9 by axis. Of three sites it is on the one that is lowest at a charge of −1, by 0.05 and 0.12 eV in PBEsol. Its other charges were started only there, and on another site its levels may differ.", "VASP then ran DD-RSH-CAM on two of the defect's structures and on the perfect cell, with the atoms held. Those are the states that were stable in r²SCAN or might become so, and the hybrid hasn't tested any other charge. The valence-band top is the perfect cell's highest level, moved by r²SCAN's step from its k-point to the true top, and the gap of 1.0 eV is DD-RSH-CAM's by our DFT code. DD-RSH-CAM's share of exact exchange falls from 100% at short range to 9% at long range, which is the inverse of the crystal's electronic permittivity, and is half way between at 0.4 Å.", "As the Fermi level rises through the gap, the defect's charge goes from 0 to −1. (0/−1) is shallow: no deeper state of its hole was found, and a hydrogen-like model with a calculated band mass of 0.31 free-electron masses binds it by roughly 0.032 eV. No positive state was found to be stable in the gap.", "Counting from the valence-band top, the study from r²SCAN's energies, in HSE06's gap of 1.0 eV, has (0/−1) shallow, about 0.032 eV from the valence-band top by a hydrogen-like model.", "At a charge of −1, it has 4 Si at 2.39 to 2.43 Å, where Si had 4 Si at 2.35 to 2.38 Å.", "The remaining notes are on the crystal's structure and ground state.", "Another structure of this formula, a measured one (COD 4104917) in space group Fd-3m, lies 110 meV per atom below the crystal.", "At its size, the gap in r²SCAN is typically 20 to 40% too narrow, by our tests, and can be under half the real one."]}, "run_times": {"this_property": ["Our DFT code, r²SCAN DFPT permittivity and Born charges with their ground state (12 atoms, 180 k-points, 640-point k-mesh for the density and further k-points of its own for the field's response): 65 s on 16 vCPUs (AMD EPYC).", "Our DFT code, RPA@r²SCAN dielectric matrix at one q-point with its ground state (12 atoms, 3 k-points, 1,086 empty bands, 150 eV screening cutoff): 14 s on 16 vCPUs (AMD EPYC).", "Our DFT code, DD-RSH-CAM single point (12 atoms, 96 k-points): 45 s on 16 vCPUs (AMD EPYC).", "Our DFT code, DD-RSH-CAM's screened stand-in single point with band energies (12 atoms, 96 k-points, bands at 2 k-points): 88 s on 16 vCPUs (AMD EPYC).", "Our DFT code, r²SCAN single point (12 atoms, 40 k-points): 6 s on 4 vCPUs (AMD EPYC).", "Our DFT code, HSE06 single point with band energies (12 atoms, 96 k-points, bands at 2 k-points): 2.2 min on 16 vCPUs (AMD EPYC).", "Our DFT code, r²SCAN single point with band energies (12 atoms, 96 k-points, bands at 4 k-points): 9 s on 4 vCPUs (AMD EPYC).", "Our DFT code, r²SCAN DFPT Γ-point phonons, permittivity and Born charges with their ground state (12 atoms, 180 k-points, 640-point k-mesh for the density and further k-points of its own for the field's response): 2.1 min on 16 vCPUs (AMD EPYC).", "pydefect, finite-size charge corrections, 9 runs: 2 s each on 4 vCPUs (Intel Xeon), summing to 18 s.", "Its runs, timed or not, include those on the perfect crystal, and the semilocal search for the defect's structures."]}}